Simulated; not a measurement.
{"formula": "ThSn3", "space_group": "Pm-3m", "property": "electric field gradients and quadrupole couplings", "method": {"name": "r²SCAN", "program": "dft", "known_error": "In our tests on 74 crystals, 83 quadrupole couplings of various elements lay typically 10% from the measured ones, and within 25% four times in five, though small ones can be far off."}, "notes": ["The gradients are for atoms at rest. Vzz is the tensor's principal value of largest size.", "Spin–orbit coupling is left out, which can move the gradients at and beside Th and Sn. In our tests it moved some heavy elements' by next to nothing, and Bi's in Bi₂Se₃ by over half.", "The remaining notes are on the crystal's structure and ground state.", "r²SCAN puts grey tin, the reference for Sn, about 0.1 eV per atom too far below white tin, the metal (against the real difference in Mehl et al., arXiv:2010.07168). So a metal's formation energy can be about 0.1 eV too high for each Sn atom, as our fit to measured intermetallics also finds, with a wide scatter. That changes its energy above the hull only where elemental Sn is a competing phase."], "values": {"sites": {"Th": {"Vzz_1e21_V_per_m2": 0.0}, "Sn": {"Vzz_1e21_V_per_m2": 20.8, "asymmetry": 0.0, "Vzz_axis": "along ⟨100⟩"}}}, "structure": {"cell": {"a": 4.744}, "sites": [["Th", "1a", 0, 0, 0], ["Sn", "3c", 0, 0.5, 0.5]], "relaxed_in": "r²SCAN", "starting_structure": "a measured one from the Crystallography Open Database"}, "ground_state": {"method": "r²SCAN", "program": "dft", "energy_above_hull_meV_per_atom": 18, "magnetic_order": "none"}, "notes_on_the_results": {"notes": ["Among the atoms of Sn, Vzz lies along 3 different directions.", "By Löwdin's projections, Sn's p orbital along the axis of Vzz holds 0.71 electrons, and the two across it 0.91 each on average. These counts move charge from anions to cations, so they compare only between sites with like neighbours, and to about 0.03 electron. In our tests an imbalance of under 0.2 electron followed the gradient poorly."]}, "run_times": {"this_property": ["r²SCAN single point with electric field gradients, 2 runs (4 atoms): 12 s (3,456 k-points) and 23 s (9,826 k-points) on 4 vCPUs (AMD EPYC).", "r²SCAN single point (4 atoms, 2,048 k-points): 10 s on 4 vCPUs (AMD EPYC).", "Together these used 3.0 vCPU-minutes."]}}